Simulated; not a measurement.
{"formula": "Cs6SCl2", "space_group": "Pnnm", "property": "Bader charges", "method": {"name": "r²SCAN+rVV10, with Bader's analysis of the density", "program": "our DFT code", "known_error": "In our tests on over 100 crystals, our DFT code's and VASP's mean charges of an element differed by 0.01 e in the median, and by about 0.3 e at most, in perchlorates, where our DFT code's match a calculation with all the electrons."}, "notes": ["Sites are numbered by element in the order of the structure's list, and are given only where an element's atoms differ by 0.05 e or more.", "A Bader charge is not an oxidation state: in a salt it's usually smaller, and in an alloy it also counts how the atoms share the space.", "Our own script averages the atoms' charges, and gives any maximum of the density on a bond between two like atoms of a non-metal or metalloid to those atoms.", "Electrons between the atoms, as in an electride, count as an atom's unless the density has a maximum there."], "caution": "The crystal's structure or ground state is in some doubt; see the notes after the results.", "structure": {"cell": {"a": 8.709, "b": 8.573, "c": 14.272}, "sites": [["Cs", "4g", 0.2018, 0.3335, 0], ["Cs", "8h", 0.2255, 0.8367, 0.1651], ["S", "2a", 0, 0, 0], ["Cl", "4f", 0, 0.5, 0.1847]], "relaxed_in": "r²SCAN+rVV10", "starting_structure": "a calculated one from the Alexandria database"}, "values": {"mean_charges_e": {"Cs": 0.55, "S": -1.51, "Cl": -0.9}, "charges_of_unlike_sites_e": {"Cs1": 0.36, "Cs2": 0.65}, "mean_basin_volumes_Å3": {"Cs": 64.9, "S": 47.9, "Cl": 42.9}}, "ground_state": {"method": "r²SCAN+rVV10", "program": "our DFT code", "energy_above_hull_meV_per_atom": 83, "magnetic_order": "none"}, "notes_on_the_results": {"notes": ["The remaining notes are on the crystal's structure and ground state.", "The ground state's bands, in r²SCAN+rVV10, touch or overlap only slightly, and that functional can close a real gap."]}, "run_times": {"this_property": ["Our DFT code, r²SCAN+rVV10 single point with Bader charges (18 atoms, 90 k-points): 37 s on 16 vCPUs (Intel Xeon)."]}}